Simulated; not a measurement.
{"material": "amorphous Ge₄₂As₂₀S₃₈", "family": "selector and phase-change alloys", "design": {"base": "Ge", "second": "S", "second_percent": 38, "third": "As", "third_percent": 20, "fourth": null, "fourth_percent": 0}, "nominal_atomic_percent": {"As": 20.0, "Ge": 42.0, "S": 38.0}, "method": "One cell of this glass, which learned potentials quenched from the melt and DFT then relaxed. One cell's values scatter about the glass's. The melts were cooled under a load, which was chosen to bring six trial glasses near their measured densities. So fast a quench leaves more disorder than a real glass has, and the composition may really crystallise or unmix. VASP then calculated the cells in r²SCAN+rVV10 at one k-point, without spin. A cell counts as relaxed if no force is over 0.15 eV/Å. A learned potential proposes how the ions follow a strain or a field, and directions in which it slides are pinned. That can leave one cell's modulus a fifth too high. The moduli are Voigt's averages, an upper bound. Neighbours are counted within 0.4 Å of the sum of their covalent radii but not across four-membered rings, and their means are over the atoms. The mean bond length averages each kind of bond's median. The formation energy is from the elements' crystals and molecules, whose runs had their own cutoff and k-meshes, with no correction. The electrons' responses are plain r²SCAN's. The spectrum is of independent electrons on a finer mesh, with the empty bands raised by HSE06's shift. Tauc's line is fitted where α is 100,000 to 400,000 per cm. The index is at 1550 nm, from that spectrum alone. The index leaves out the defects' absorption, below the Tauc gap or under 0.25 eV in r²SCAN. A nearly gapless cell's index can be a fifth from the others'.", "check_against_measurements": {"summary": "Against measurements on chalcogenide films and glasses, this method's mean error, and its root-mean-square error in a change, were: density 3% low and 4% (32 cases, and 1 with no value); Young's modulus 14% low and 20% (32 cases); index 7% high and 11% (18 cases); dielectric constant κ 4% high and 24% (8 cases, and 2 with no value); Tauc gap 22% low and 29% (27 cases). Over amorphous materials of all sorts, they were 1% high and 2% for 50 bond lengths, and 1% high and 13% for 53 coordination numbers. Between like materials the Tauc gap did no better than predicting no change. There were too few cases to judge dielectric constant κ. No formation energy or thermal conductivity was compared.", "properties": {"density": {"bar": "met", "least_change_taken_as_resolved": "10%"}, "Young's modulus": {"bar": "missed, with an error in a change of 20%, against a bar of 13% and 44% for predicting no change", "least_change_taken_as_resolved": "22%"}, "refractive index": {"bar": "missed, with an error in a change of 11%, against a bar of 3.5% and 22% for predicting no change", "least_change_taken_as_resolved": "13%"}, "mean bond length": {"bar": "missed, with an error in a change of 2.7% among films, against a bar of 2% and 22% for predicting no change", "least_change_taken_as_resolved": "4%"}, "mean coordination number": {"bar": "missed, with an error in a change of 13% (15% among films), against a bar of 10% and 69% for predicting no change", "least_change_taken_as_resolved": "17%"}}, "failed": {"Tauc gap, between like materials": "an error in a change of 29%, against a bar of 9% and 24% for predicting no change"}}, "atoms_in_the_cell": {"As": 20, "Ge": 42, "S": 38}, "density_g_per_cm3": 3.939, "youngs_modulus_gpa": 36.158, "mean_coordination": 3.04, "mean_bond_length_angstrom": 2.378, "formation_energy_ev_per_atom": -0.092, "static_dielectric_constant": 16.2, "refractive_index": 3.423, "tauc_gap_ev": 0.976, "bulk_modulus_gpa": 23.998, "shear_modulus_gpa": 14.476, "electronic_dielectric_constant": 10.852, "hse06_gap_between_levels_at_gamma_ev": 1.047, "failures": [], "structure_from_the_learned_potential": {"cubic_cell_side_angstrom": 13.496, "positions_angstrom": {"As": [[7.403, 8.383, 5.192], [4.977, 0.421, 4.093], [3.154, 3.391, 5.798], [0.499, 10.163, 11.072], [3.606, 7.722, 5.556], [2.189, 8.955, 3.971], [10.422, 12.668, 9.236], [7.566, 4.912, 9.007], [5.374, 7.797, 3.812], [7.321, 10.715, 4.231], [5.232, 3.874, 9.17], [5.313, 10.148, 2.886], [8.458, 10.088, 2.088], [5.805, 12.62, 12.961], [5.269, 1.949, 5.984], [4.238, 5.122, 7.275], [12.201, 1.7, 0.472], [4.121, 0.777, 12.149], [0.174, 9.616, 5.162], [7.077, 7.353, 8.878]], "Ge": [[0.64, 3.426, 1.462], [3.83, 9.299, 9.213], [12.788, 12.014, 9.834], [3.55, 11.54, 6.62], [2.68, 13.432, 0.603], [3.391, 4.416, 12.879], [8.796, 7.91, 3.204], [2.467, 0.963, 4.13], [11.02, 5.505, 11.968], [2.372, 5.514, 8.814], [1.425, 9.202, 8.979], [1.494, 2.465, 7.482], [2.862, 7.961, 12.729], [6.93, 12.664, 10.76], [8.403, 2.823, 0.57], [11.801, 7.038, 1.374], [10.237, 2.059, 12.511], [10.735, 0.503, 7.14], [4.352, 0.252, 7.564], [4.964, 2.591, 0.045], [8.373, 8.446, 10.648], [0.337, 0.01, 13.05], [9.009, 7.02, 12.721], [1.25, 10.704, 7.08], [12.281, 12.841, 4.05], [5.145, 7.566, 10.315], [9.476, 3.57, 6.184], [10.526, 7.362, 6.655], [12.624, 2.023, 6.584], [8.84, 11.136, 7.858], [1.665, 5.74, 2.071], [10.522, 8.352, 9.598], [2.479, 5.802, 4.448], [5.753, 1.943, 2.352], [8.206, 4.285, 2.594], [9.283, 0.021, 11.28], [4.41, 10.664, 12.432], [12.254, 8.432, 11.316], [13.071, 7.451, 6.228], [3.455, 11.035, 4.23], [10.977, 12.03, 0.83], [3.988, 5.428, 10.67]], "S": [[9.54, 11.715, 12.651], [0.03, 12.426, 7.742], [0.443, 7.628, 1.487], [10.515, 12.468, 5.565], [7.689, 1.003, 1.645], [2.813, 10.007, 0.36], [3.7, 11.213, 10.374], [3.592, 6.219, 0.84], [13.034, 11.508, 0.277], [10.676, 6.335, 8.76], [10.851, 8.507, 13.303], [10.975, 0.506, 1.925], [6.174, 3.891, 3.43], [0.34, 5.633, 5.131], [1.815, 12.318, 3.42], [6.84, 3.511, 12.608], [2.694, 1.089, 8.818], [7.528, 10.499, 9.905], [1.296, 3.686, 12.724], [10.847, 3.491, 10.926], [11.352, 4.971, 0.741], [12.871, 1.602, 4.429], [13.099, 6.402, 11.542], [7.895, 6.394, 1.842], [4.939, 9.94, 7.363], [8.788, 1.643, 7.024], [2.457, 1.942, 1.934], [9.9, 3.858, 3.977], [5.357, 8.514, 12.39], [0.712, 7.181, 8.328], [10.823, 9.615, 7.763], [7.836, 4.999, 6.736], [10.566, 10.709, 2.551], [13.357, 0.41, 10.867], [0.844, 3.938, 9.028], [10.994, 7.431, 3.429], [6.297, 0.117, 8.823], [11.543, 3.985, 6.948]]}}, "structure_relaxed_by_dft": {"cubic_cell_side_angstrom": 13.446, "positions_angstrom": {"As": [[7.534, 8.425, 5.224], [5.064, 0.336, 4.079], [3.158, 3.23, 5.974], [0.423, 10.214, 10.963], [3.605, 7.412, 5.673], [2.197, 8.6, 4.005], [10.282, 12.566, 9.023], [7.539, 4.791, 9.119], [5.483, 7.534, 3.991], [7.212, 10.736, 4.207], [5.227, 3.71, 9.391], [5.324, 9.819, 2.88], [8.333, 10.256, 1.989], [5.868, 12.473, 12.933], [5.257, 1.801, 6.028], [4.231, 4.908, 7.458], [12.41, 1.976, 0.515], [4.295, 0.824, 12.127], [0.166, 9.339, 5.115], [6.885, 7.165, 8.822]], "Ge": [[0.8, 3.379, 1.648], [3.819, 9.23, 9.29], [12.67, 12.042, 9.684], [3.546, 11.293, 6.533], [2.753, 13.344, 0.495], [3.383, 4.485, 13.059], [8.771, 8.051, 3.099], [2.532, 0.812, 4.112], [10.857, 5.637, 11.986], [2.339, 5.356, 8.954], [1.416, 9.112, 8.964], [1.435, 2.327, 7.575], [1.942, 8.012, 12.984], [6.935, 12.46, 10.646], [8.538, 2.951, 0.661], [11.743, 7.444, 1.164], [10.34, 2.132, 12.472], [10.693, 0.329, 6.907], [4.277, 0.058, 7.533], [5.032, 2.65, 0.176], [8.342, 8.357, 10.382], [0.443, 0.237, 12.88], [8.852, 7.194, 12.573], [1.23, 10.507, 6.991], [12.351, 12.921, 3.776], [5.117, 7.529, 10.48], [9.414, 3.481, 6.178], [10.486, 7.068, 6.535], [12.551, 1.914, 6.566], [8.784, 10.965, 7.62], [1.36, 5.917, 2.344], [10.48, 8.327, 9.356], [2.567, 5.407, 4.492], [5.854, 1.972, 2.443], [8.224, 4.381, 2.69], [9.111, 0.325, 10.94], [4.444, 10.509, 12.453], [12.115, 8.533, 11.149], [13.065, 7.166, 6.238], [3.445, 10.725, 4.157], [10.892, 12.268, 0.605], [3.992, 5.365, 10.807]], "S": [[9.519, 11.93, 12.348], [0.087, 12.325, 7.608], [0.303, 8.392, 1.256], [10.662, 12.287, 5.279], [7.789, 1.092, 1.733], [2.793, 10.034, 0.423], [3.683, 11.151, 10.429], [3.294, 6.347, 0.963], [12.998, 11.734, 0.187], [10.64, 6.226, 8.708], [10.653, 8.758, 13.025], [11.031, 0.746, 1.836], [6.257, 3.837, 3.657], [0.402, 5.283, 5.312], [1.827, 12.108, 3.43], [6.869, 3.657, 12.71], [2.704, 0.964, 8.854], [7.476, 10.35, 9.649], [1.3, 3.719, 12.835], [10.753, 3.698, 10.911], [11.339, 5.289, 0.791], [12.891, 1.707, 4.384], [12.941, 6.513, 11.497], [7.808, 6.451, 1.884], [4.94, 9.758, 7.412], [8.716, 1.419, 6.568], [2.562, 1.817, 1.941], [9.955, 4.227, 4.122], [5.693, 8.604, 12.381], [0.741, 7.043, 8.387], [10.784, 9.486, 7.454], [7.749, 4.849, 6.833], [10.48, 10.849, 2.274], [13.108, 0.537, 10.723], [0.796, 3.78, 9.157], [11.012, 7.748, 3.268], [6.237, 13.343, 8.66], [11.406, 3.803, 7.148]]}}, "run_times": ["melt and quench on a learned NEP in LAMMPS, and an anneal on PET-MAD-S 1.6, 6 runs (100 atoms): 1,179 to 1,339 s each on 4 vCPUs (AMD EPYC).", "r²SCAN+rVV10 relaxation in VASP, 6 runs (100 atoms): 351 to 1,205 s each on 16 vCPUs (AMD EPYC, Intel Xeon).", "r²SCAN response to a field in VASP, 4 runs (100 atoms): 1,543 to 3,035 s each on 16 vCPUs (AMD EPYC).", "r²SCAN+rVV10 force constants in VASP, 4 runs (100 atoms): 435 to 649 s each on 16 vCPUs (AMD EPYC).", "r²SCAN+rVV10 elastic constants in VASP, 6 runs (100 atoms): 647 to 1,105 s each on 16 vCPUs (AMD EPYC, Intel Xeon).", "HSE06 levels in VASP, 4 runs (100 atoms): 96 to 197 s each on 16 vCPUs (AMD EPYC, Intel Xeon).", "r²SCAN optical spectrum in VASP, 4 runs (100 atoms): 404 to 761 s each on 16 vCPUs (AMD EPYC)."]}